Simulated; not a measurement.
{"formula": "Gd2Ru2O7", "space_group": "Fd-3m", "property": "phonon spectrum", "method": {"name": "harmonic phonons by finite displacements in r²SCAN", "program": "The DFT code for the forces and phonopy 4.13 for the interpolation, with our own scripts for the force constants and sums", "known_error": "In our tests of r²SCAN on magnetic insulators, mostly with a U, the highest optical frequency at Γ, without any longitudinal shift, was typically 1% from the measured one and at worst 35% (17 crystals), and the entropy, which lacks the spins' part, up to 22% too low (4)."}, "notes": ["The force constants are from frozen waves at 4 distinct wavevectors, on a superlattice that is at least 14 Å across.", "Its magnetic state has less symmetry than its space group, as has any distortion that comes with it, which can split modes, and where it makes two kinds of one named point, the softer is listed.", "The sums over the modes are given whether or not the crystal survives to each temperature, and leave out anharmonicity, thermal expansion and the spins' part.", "An instability between the calculated wavevectors could be missed, as could a weak one to a uniform strain.", "The Debye temperature is that of a Debye spectrum with the same mean frequency, and can lie far from the usual one, which rests on the sound waves.", "The dispersion's lines are in the reciprocal axes of the conventional cell, and run from Γ up to the wave that doubles the primitive cell. A point with * is interpolated, which is least sure for the lowest branches, and can make a real mode imaginary. The moments make some equivalent directions unlike. Each line is only one of those, and its indices don't say which. Without the LO–TO splitting, its longitudinal modes may be too low at ζ = 0, and any interpolated point is less sure.", "The remaining notes are on the crystal's structure and ground state.", "r²SCAN can choose the wrong magnetic order, or give one to a crystal that really has none."], "caution": "Some of these results are doubtful; see the notes after them.", "structure": {"origin_choice": 2, "cell": {"a": 10.233}, "sites": [["Gd", "16c", 0, 0, 0], ["Ru", "16d", 0.5, 0.5, 0.5], ["O", "8a", 0.125, 0.125, 0.125], ["O", "48f", 0.416, 0.125, 0.125]], "relaxed_in": "r²SCAN", "starting_structure": "a calculated one from the Materials Project"}, "values": {"has_imaginary_modes": false, "highest_frequency_cm-1": 691, "optical_frequencies_at_gamma_cm-1": [57, 57, 59, 90, 91, 109, 111, 111, 139, 141, 141, 179, 183, 183, 226, 228, 240, 240, 241, 242, 254, 254, 258, 286, 307, 316, 316, 321, 323, 326, 326, 331, 331, 350, 363, 395, 396, 396, 411, 416, 416, 439, 463, 465, 468, 468, 477, 509, 519, 532, 532, 550, 550, 560, 561, 562, 562, 596, 603, 603, 674, 674, 677], "frequencies_at_zone_boundary_cm-1": {"L": [59, 65, 66, 76, 77, 95, 97, 117, 125, 126, 135, 136, 161, 171, 186, 188, 189, 189, 190, 214, 226, 229, 240, 244, 245, 260, 280, 295, 298, 299, 306, 326, 332, 341, 343, 346, 360, 362, 408, 413, 413, 415, 420, 420, 432, 444, 446, 452, 459, 469, 491, 505, 537, 548, 557, 559, 565, 569, 570, 581, 584, 600, 604, 673, 680, 681], "X": [67, 67, 82, 82, 87, 88, 112, 117, 117, 117, 146, 149, 176, 177, 194, 194, 194, 195, 195, 199, 201, 201, 212, 220, 267, 267, 282, 282, 295, 295, 304, 318, 326, 340, 353, 362, 374, 389, 389, 389, 419, 419, 425, 436, 436, 436, 444, 450, 450, 455, 488, 517, 544, 550, 550, 556, 561, 569, 569, 577, 588, 606, 642, 642, 681, 691]}, "dispersion_cm-1": {"(ζ, 0, 0)": {"ζ = 0": [0, 0, 0, 57, 57, 59, 90, 91, 109, 111, 111, 139, 141, 141, 179, 183, 183, 226, 228, 240, 240, 241, 241, 254, 254, 258, 286, 307, 316, 316, 321, 323, 326, 326, 331, 331, 350, 363, 395, 396, 396, 411, 416, 416, 439, 463, 465, 468, 468, 477, 509, 519, 532, 532, 550, 550, 560, 561, 562, 562, 596, 603, 603, 674, 674, 677], "ζ = 1/2*": [49, 49, 65, 66, 67, 88, 91, 104, 122, 124, 137, 138, 140, 161, 170, 171, 183, 215, 221, 222, 224, 234, 240, 244, 251, 268, 273, 303, 303, 307, 311, 317, 320, 326, 342, 345, 369, 375, 388, 395, 410, 414, 421, 425, 439, 450, 454, 459, 460, 465, 496, 511, 530, 535, 547, 559, 563, 572, 574, 578, 583, 591, 597, 666, 680, 685], "ζ = 1": [68, 68, 80, 82, 86, 87, 112, 114, 118, 119, 146, 147, 177, 177, 189, 194, 196, 197, 199, 200, 203, 203, 214, 219, 265, 266, 287, 289, 292, 294, 297, 301, 327, 331, 355, 355, 377, 383, 391, 396, 407, 421, 422, 429, 436, 437, 445, 451, 453, 454, 478, 493, 529, 543, 558, 561, 563, 571, 573, 574, 589, 595, 634, 640, 685, 690]}, "(ζ, ζ, 0)": {"ζ = 0": [0, 0, 0, 57, 57, 59, 90, 91, 109, 111, 111, 139, 141, 141, 179, 183, 183, 226, 228, 240, 240, 241, 241, 254, 254, 258, 286, 307, 316, 316, 321, 323, 326, 326, 331, 331, 350, 363, 395, 396, 396, 411, 416, 416, 439, 463, 465, 468, 468, 477, 509, 519, 532, 532, 550, 550, 560, 561, 562, 562, 596, 603, 603, 674, 674, 677], "ζ = 1/2*": [59, 63, 66, 70, 79, 89, 101, 111, 122, 132, 137, 144, 148, 167, 171, 174, 187, 196, 216, 221, 224, 226, 238, 241, 243, 267, 277, 290, 292, 298, 312, 317, 334, 336, 342, 349, 362, 376, 394, 405, 414, 416, 418, 424, 433, 445, 451, 453, 457, 463, 492, 508, 535, 545, 556, 559, 561, 562, 570, 571, 586, 598, 608, 669, 677, 685], "ζ = 1": [67, 67, 82, 82, 87, 88, 112, 117, 117, 117, 146, 149, 176, 177, 194, 194, 194, 195, 195, 199, 201, 201, 212, 220, 267, 267, 282, 282, 295, 295, 304, 318, 326, 340, 353, 362, 374, 389, 389, 389, 419, 419, 425, 436, 436, 436, 444, 450, 450, 455, 488, 517, 544, 550, 550, 556, 561, 569, 569, 577, 588, 606, 642, 642, 681, 691]}, "(ζ, ζ, ζ)": {"ζ = 0": [0, 0, 0, 57, 57, 59, 90, 91, 109, 111, 111, 139, 141, 141, 179, 183, 183, 226, 228, 240, 240, 241, 241, 254, 254, 258, 286, 307, 316, 316, 321, 323, 326, 326, 331, 331, 350, 363, 395, 396, 396, 411, 416, 416, 439, 463, 465, 468, 468, 477, 509, 519, 532, 532, 550, 550, 560, 561, 562, 562, 596, 603, 603, 674, 674, 677], "ζ = 1/4*": [44, 44, 58, 67, 68, 84, 93, 95, 117, 118, 137, 138, 140, 157, 175, 176, 179, 217, 218, 230, 232, 234, 242, 249, 250, 266, 275, 303, 305, 307, 312, 322, 327, 335, 337, 341, 359, 364, 402, 406, 407, 411, 415, 421, 438, 454, 458, 460, 464, 469, 506, 514, 522, 539, 552, 559, 563, 565, 568, 577, 590, 592, 603, 674, 678, 680], "ζ = 1/2": [59, 65, 66, 76, 77, 95, 97, 117, 125, 126, 135, 136, 161, 171, 186, 188, 189, 189, 190, 214, 226, 229, 240, 244, 245, 260, 280, 295, 298, 299, 306, 326, 332, 341, 343, 346, 360, 362, 408, 413, 413, 415, 420, 420, 432, 444, 446, 452, 459, 469, 491, 505, 537, 548, 557, 559, 565, 569, 570, 581, 584, 600, 604, 673, 680, 681]}}, "density_of_states": {"bin_width_cm-1": 40, "percent_of_modes": [0, 7, 6, 7, 7, 9, 5, 7, 7, 4, 9, 7, 3, 6, 9, 2, 2, 2]}, "mean_frequency_cm-1": 340, "mean_frequency_by_element_cm-1": {"Gd": 125, "Ru": 242, "O": 430}, "debye_temperature_of_the_mean_frequency_K": 653, "widest_gap_cm-1": 0, "zero_point_energy_meV_per_atom": 63.3, "vibrational_free_energy_meV_per_atom": {"50 K": 63, "100 K": 61, "200 K": 52, "298 K": 35, "600 K": -54, "1000 K": -228}, "vibrational_entropy_J_per_K_mol_atoms": {"50 K": 1.5, "100 K": 5.1, "200 K": 13.2, "298 K": 20.2, "600 K": 35.4, "1000 K": 47.6}, "isochoric_heat_capacity_J_per_K_mol_atoms": {"50 K": 3.1, "100 K": 7.9, "200 K": 15.5, "298 K": 19.5, "600 K": 23.3, "1000 K": 24.3}, "isochoric_specific_heat_at_298_K_J_per_g_K": 0.341, "mean_on_site_force_constant_N_per_m": {"Gd": 195, "Ru": 429, "O": 193}, "rms_displacement_along_one_axis_at_298_K_Å": {"Gd": 0.076, "Ru": 0.052, "O": 0.073}, "rms_displacement_along_one_axis_at_0_K_Å": {"Gd": 0.033, "Ru": 0.029, "O": 0.054}}, "ground_state": {"method": "r²SCAN", "program": "dft", "energy_above_hull_meV_per_atom": 0, "magnetic_order": "antiferromagnetic", "kind_of_order_is_decided_in_this_method": false}, "notes_on_the_results": {"notes": ["With so small a gap the electrons are smeared by 0.15 eV, as a metal's are, which can put some of them across it.", "The band gap in r²SCAN is too small for Born charges, so the LO–TO splitting is left out near Γ, and the top of each band of modes may be too low. So may the highest frequency, and any gap between the bands may be too wide or not be real.", "The zone's boundary is listed only where a wave doubles the cell. The softest mode there has 99% of its kinetic energy on Gd, and moves the atoms mostly across the wavevector. Gd moves furthest.", "The spectrum has no gap wider than 6 cm⁻¹.", "The forces are those of its calculated antiferromagnetic order at 0 K.", "The remaining notes are on the crystal's structure and ground state.", "The magnetic order is undecided, since the states that were compared may fill their orbitals differently.", "In its magnetic order, a distortion shifts atoms by up to 0.02 Å, which is averaged out in the structure that is given.", "Without a U, the gap in r²SCAN of a compound with moments on an open d shell can be several times too narrow.", "The ground state leaves out spin–orbit coupling, which is strong on Ru, and can change or remove the moments, and with them the order and any gap."]}, "run_times": {"this_property": ["r²SCAN single point, 82 runs (spin-polarised): from 71 s (44 atoms, 108 k-points) to 13 min (88 atoms, 54 k-points) on 16 vCPUs, summing to 6.6 h.", "phonopy, phonon spectrum and thermal properties from given force constants (22 atoms): 3 s on 4 vCPUs (Intel Xeon).", "phonopy, phonon density of states from given force constants (22 atoms): 2 s on 4 vCPUs (Intel Xeon).", "phonopy, phonon dispersion from given force constants (22 atoms): 1 s on 4 vCPUs (Intel Xeon).", "Together these used 105 vCPU-hours."]}}